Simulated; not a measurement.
{"formula": "TlAgTe2", "space_group": "I-4m2", "property": "relaxed structure and ground state", "method": {"name": "optB86b-vdW", "program": "VASP 6.6.1", "in_general": "The crystal is relaxed with density functional theory in VASP, a plane-wave PAW code, using optB86b-vdW, a nonlocal van der Waals functional, with spin. DFT starts from a learned potential's guess (PET-MAD or PET-OMat) where that lies near the starting structure, and from the starting structure too where the guess goes far. A few collinear magnetic orders are tried wherever a moment survives, and the relaxation keeps the starting symmetry unless such an order lowers it. All this is at 0 K, for perfectly ordered crystals, without zero-point energy, spin–orbit coupling or a Hubbard U. VASP gives the energies, forces and stresses, and our own optimiser moves the atoms and the cell, with the stress corrected for the finite cutoff."}, "caution": "Some of these results are doubtful; see the notes after them.", "values": {"volume_Å3_per_atom": 29.09, "density_g_per_cm3": 8.1, "formation_energy_eV_per_atom": -0.014, "band_gap_eV": 0.0, "magnetic_order": "none"}, "structure": {"cell": {"a": 3.502, "c": 18.972}, "sites": [["Tl", "2a", 0, 0, 0], ["Ag", "2c", 0, 0.5, 0.25], ["Te", "4e", 0, 0, 0.3657]], "relaxed_in": "optB86b-vdW", "starting_structure": "a calculated one from the Materials Project", "before_relaxation": {"space_group": "I-4m2", "cell": {"a": 3.569, "c": 19.01}, "sites": [["Tl", "2a", 0, 0, 0], ["Ag", "2c", 0, 0.5, 0.25], ["Te", "4e", 0, 0, 0.3653]]}}, "notes_on_the_results": {"notes": ["Relaxed TlAgTe₂: space group I-4m2, 4 atoms in the primitive cell, 29.09 Å³ per atom, 8.10 g/cm³", "Neighbours: Tl has 4 Tl at 3.50 Å and 8 Te at 3.55 Å. Ag has 4 Te at 2.81 Å and 4 Ag at 3.50 Å. Te has 2 Ag at 2.81 Å (77° apart) and 4 Tl at 3.55 Å.", "Formation energy: −0.014 eV per atom, from hcp Tl (space group P6_3/mmc), fcc Ag (space group Fm-3m) and trigonal Te (space group P3_121).", "Magnetism: no moments. No lower state came from starting with parallel spins.", "Band gap (optB86b-vdW): none, so it is a metal. The density of states at the Fermi level, averaged over about 0.1 eV, is 0.38 per eV per atom."], "on_the_method": {"caveats": ["This structure dates from 1964 and is doubtful: its published cell changes greatly when it is relaxed."]}}, "run_times": {"this_calculation": ["The learned potential PET-MAD, first guess at the structure, which DFT may not use (4 atoms): 10 s on 4 vCPUs (AMD EPYC).", "VASP, optB86b-vdW single point, 3 runs (4 atoms, light settings): from 25 s (243 k-points) to 37 s (243 k-points, spin-polarised) on 16 vCPUs, summing to 92 s.", "The learned potential PET-OMat, finite-difference Hessian to precondition DFT's relaxation, 2 runs (4 atoms): 6 to 7 s each on 4 vCPUs (AMD EPYC).", "VASP, optB86b-vdW relaxation, 2 runs (4 atoms): 2.1 min (243 k-points, 5 steps) and 2.9 min (1,125 k-points, 4 steps) on 16 vCPUs (Intel Xeon).", "VASP, optB86b-vdW single point with band energies (4 atoms, 512 k-points, bands at 127 k-points): 80 s on 16 vCPUs (AMD EPYC).", "Together these used 2.1 vCPU-hours."]}}